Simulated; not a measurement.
{"formula": "LaNiSi3", "space_group": "I4mm", "property": "optical response and colour of a metal", "method": {"name": "r²SCAN", "program": "dft", "known_error": "In our tests on 21 metals, its reflectance near 633 nm missed the measured one by 4 percentage points in the median, but by 19 to 28 in copper, TiN and AuAl₂, and in an earlier test by 38 in VN."}, "notes": ["The spectrum is that of independent particles, without local fields or spin–orbit coupling. The free electrons' damping isn't calculated, but taken as 0.1 eV. The transitions between bands are smeared by 0.1 eV, and their lifetimes, which would smooth peaks and dips, are left out.", "A reflectance is a flat surface's at normal incidence, and the colour is that of its mirror reflection in daylight. They and ε are means over polarisations. The film is free-standing and has that mean ε, and the sunlight is AM1.5G. The sphere is far smaller than the wavelength, and a value for a range is a mean over photon energy.", "r²SCAN misplaces the f levels of La, so the transitions from or to them are unreliable.", "The lowest plasmon is taken as the first energy at which ε₁ rises through zero with an ε₂ under 2, or under 5 if that zero is sharp. The strongest peak of energy loss can lie far higher. Over 8 eV ε₁ often grazes zero, so the plasmon can be many eV wide, and another zero could have counted. Its energy hasn't been tested against measurement."], "caution": "The crystal's structure or ground state is in some doubt; see the notes after the results.", "structure": {"cell": {"a": 4.224, "c": 9.497}, "sites": [["La", "2a", 0, 0, 0], ["Ni", "2a", 0, 0, 0.3469], ["Si", "2a", 0, 0, 0.5934], ["Si", "4b", 0, 0.5, 0.2437]], "relaxed_in": "r²SCAN", "starting_structure": "a calculated one from the Open Quantum Materials Database"}, "values": {"unscreened_plasma_energy_of_free_electrons_eV": 4.54, "least_unscreened_plasma_energy_over_polarisations_eV": 2.48, "polarisation_of_plasmon_and_onset": "across c", "lowest_plasmon_eV": 15.85, "interband_onset_eV": null, "reflectance_percent": {"450 nm": 55, "550 nm": 56, "633 nm": 57, "650 nm": 57}, "permittivity_at_633_nm": {"ε1": 2.7, "ε2": 27}, "interband_ε2": {"0.5 eV": 49, "0.75 eV": 40, "1 eV": 35, "1.25 eV": 27, "1.5 eV": 25, "2 eV": 26, "3 eV": 19, "5 eV": 11}, "colour_CIELAB": {"L*": 79, "a*": 0, "b*": 1, "C*": 1}, "sunlight_absorbed_by_an_opaque_piece_percent": 41, "daylight_through_a_10_nm_film_percent": 18, "width_of_hyperbolic_range_eV": 0.0, "absorption_of_a_small_sphere_in_water_um2_per_um3": {"400 to 700 nm": 11, "700 to 1350 nm": 4.5}, "mean_interband_ε2_from_800_to_2500_nm": 34}, "ground_state": {"method": "r²SCAN", "program": "dft", "energy_above_hull_meV_per_atom": 1, "magnetic_order": "none"}, "notes_on_the_results": {"notes": ["The free electrons' plasma energy is 4.54 eV (5.3 across c and 2.5 along c). The plasmon is given for light polarised across c, where the crystal conducts best. That polarisation's ε₁ first rises through zero at 1.39 eV, but with an ε₂ of 28 that is too damped to count as a plasmon. The lowest zero that is sharp, or has little loss, is the plasmon at 15.85 eV.", "Up to 8 eV, the mean ε₂ of the transitions between bands has a local peak of 47 at 0.6 eV. For light polarised across c, the ε₂ of the transitions between bands is already over 1 at 0.3 eV, the lowest energy that is looked at, so no onset is given. A clear window, in which it stays under 1 just above the plasmon, is looked for only where the plasmon lies under 5 eV.", "At 633 nm, depending on the polarisation, it reflects 58% across c and 55% along c, a contrast of 3 points.", "The absorption of a small sphere of it in water has no strong, clear peak between 0.5 and 5 eV, but rises to 48 μm² per μm³ by 5 eV. The sphere's plasmon needs ε₁ near −3.5 and a small ε₂.", "From 0.31 eV to 1.38 eV, ε₁ is negative for one polarisation and positive for another, and that is the widest of several such stretches. But to count as hyperbolic it has to be larger in size than ε₂ in both, and no such range is 0.05 eV wide. Within that stretch it comes nearest at 0.56 eV, where ε is −52 + 67i across c and 26 + 42i along c.", "The remaining notes are on the crystal's structure and ground state.", "Learned potentials relaxed some other structures of this formula and put them higher, and DFT didn't calculate them, so one may still be lower."]}, "run_times": {"this_property": ["r²SCAN single point with independent-particle optics (5 atoms, 800 k-points, 400-point k-mesh for the optics, 65 bands, k·p interpolation between the k-points): 42 s on 4 vCPUs (AMD EPYC)."]}}